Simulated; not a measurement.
{"series": "Ions by the loss of Cl from HfClₙ(OEt), in the gas", "what_changes": "the number of Cl ligands, n", "about": "These values are gathered from the members' own records, and the series may have further members that aren't given here. A pair of members is compared in the methods that have both. The methods disagree on it if two put it in opposite orders, each by more than any stated margin, and it's otherwise too close to tell if one is within that margin. Signs are counted likewise. A percentage is null where the mean size is within the margin. Agreement between methods doesn't show that they're right.", "quantities": [{"quantity": "the threshold at 0 K of dissociative attachment, with the electron on what is lost, in eV", "methods_and_checks": ["A threshold is the least energy that an electron has to bring for the parts at rest, with no barrier or resonance calculated, and a negative one means that the step gives out energy. Single points in PySCF, in a triple-zeta basis with diffuse functions (quadruple zeta for CCSD(T)), on ωB97X-D3(BJ) structures, with a shared spin–orbit shift and, unless the value is vertical, zero-point energy. A member may never have been made. Each ion has the lowest form that any start reached. Other isomers weren't searched for, and may lie lower. Thresholds of attachment aren't checked against measurements."], "members": [{"member": "e⁻ + HfCl(OEt) → Hf(OEt) + Cl⁻", "ωB97M-V": 1.67, "PBE0-D3(BJ)": 1.62, "r²SCAN-D4": 1.71, "B2GP-PLYP-D3(BJ)": 1.79, "CCSD(T)": 1.72}, {"member": "e⁻ + HfCl2(OEt) → HfCl(OEt) + Cl⁻", "ωB97M-V": 1.44, "PBE0-D3(BJ)": 1.75, "r²SCAN-D4": 1.86, "B2GP-PLYP-D3(BJ)": 1.59, "CCSD(T)": 1.46}, {"member": "e⁻ + HfCl3(OEt) → HfCl2(OEt) + Cl⁻", "ωB97M-V": 1.72, "PBE0-D3(BJ)": 1.72, "r²SCAN-D4": 1.72, "B2GP-PLYP-D3(BJ)": 1.82, "CCSD(T)": 1.75}], "agreement": {"margin": 0.05, "all methods": {"on_each_member's_sign": {"agree": 3, "disagree": 0}, "on_each_pair's_order": {"agree": 0, "disagree": 2, "too_close_to_tell": 1}}, "PBE0-D3(BJ) against ωB97M-V": {"on_each_member's_sign": {"agree": 3, "disagree": 0}, "on_each_pair's_order": {"agree": 0, "disagree": 1, "too_close_to_tell": 2}, "mean_difference": 0.0867, "mean_absolute_difference_as_percent_of_the_mean_size": 7.5, "mean_absolute_difference_in_changes_between_members_as_percent_of_their_mean_size": 128.6}, "r²SCAN-D4 against ωB97M-V": {"on_each_member's_sign": {"agree": 3, "disagree": 0}, "on_each_pair's_order": {"agree": 0, "disagree": 2, "too_close_to_tell": 1}, "mean_difference": 0.153, "mean_absolute_difference_as_percent_of_the_mean_size": 9.5, "mean_absolute_difference_in_changes_between_members_as_percent_of_their_mean_size": 150.0}, "B2GP-PLYP-D3(BJ) against ωB97M-V": {"on_each_member's_sign": {"agree": 3, "disagree": 0}, "on_each_pair's_order": {"agree": 2, "disagree": 0, "too_close_to_tell": 1}, "mean_difference": 0.123, "mean_absolute_difference_as_percent_of_the_mean_size": 7.7, "mean_absolute_difference_in_changes_between_members_as_percent_of_their_mean_size": 17.9}, "CCSD(T) against ωB97M-V": {"on_each_member's_sign": {"agree": 3, "disagree": 0}, "on_each_pair's_order": {"agree": 2, "disagree": 0, "too_close_to_tell": 1}, "mean_difference": 0.0333, "mean_absolute_difference_as_percent_of_the_mean_size": 2.1, "mean_absolute_difference_in_changes_between_members_as_percent_of_their_mean_size": 10.7}}}, {"quantity": "the threshold at 0 K of dissociative ionisation, in eV", "methods_and_checks": ["A threshold is the least energy that an electron has to bring for the parts at rest, with no barrier or resonance calculated, and a negative one means that the step gives out energy. Single points in PySCF, in a triple-zeta basis with diffuse functions (quadruple zeta for CCSD(T)), on ωB97X-D3(BJ) structures, with a shared spin–orbit shift and, unless the value is vertical, zero-point energy. A member may never have been made. Each ion has the lowest form that any start reached. Other isomers weren't searched for, and may lie lower. The check that follows covers only the members that are marked as within it. On 16 measured thresholds of dissociative ionisation (of halomethanes, three hydrides and three carbonyls), ωB97M-V is off by a mean of 0.25 eV (2.1%), which passes the limit of 3% that was set beforehand, as do its trends."], "members": [{"member": "e⁻ + HfCl(OEt) → Hf(OEt)⁺ + Cl + 2 e⁻", "note": "In the reference determinant of CCSD(T), Hf(OEt)⁺ is a mixture of spins (⟨S²⟩ is 0.42, against 0.00 for a pure singlet), which makes CCSD(T) less sure.", "ωB97M-V": 11.27, "PBE0-D3(BJ)": 11.17, "r²SCAN-D4": 11.29, "B2GP-PLYP-D3(BJ)": 11.22, "CCSD(T)": 11.3}, {"member": "e⁻ + HfCl2(OEt) → HfCl(OEt)⁺ + Cl + 2 e⁻", "ωB97M-V": 11.91, "PBE0-D3(BJ)": 11.82, "r²SCAN-D4": 11.94, "B2GP-PLYP-D3(BJ)": 11.83, "CCSD(T)": 11.91}, {"member": "e⁻ + HfCl3(OEt) → HfCl2(OEt)⁺ + Cl + 2 e⁻", "ωB97M-V": 12.34, "PBE0-D3(BJ)": 12.26, "r²SCAN-D4": 12.33, "B2GP-PLYP-D3(BJ)": 12.32, "CCSD(T)": 12.33}], "agreement": {"margin": 0.05, "all methods": {"on_each_member's_sign": {"agree": 3, "disagree": 0}, "on_each_pair's_order": {"agree": 3, "disagree": 0}}, "PBE0-D3(BJ) against ωB97M-V": {"on_each_member's_sign": {"agree": 3, "disagree": 0}, "on_each_pair's_order": {"agree": 3, "disagree": 0}, "mean_difference": -0.09, "mean_absolute_difference_as_percent_of_the_mean_size": 0.8, "mean_absolute_difference_in_changes_between_members_as_percent_of_their_mean_size": 1.9}, "r²SCAN-D4 against ωB97M-V": {"on_each_member's_sign": {"agree": 3, "disagree": 0}, "on_each_pair's_order": {"agree": 3, "disagree": 0}, "mean_difference": 0.0133, "mean_absolute_difference_as_percent_of_the_mean_size": 0.2, "mean_absolute_difference_in_changes_between_members_as_percent_of_their_mean_size": 3.7}, "B2GP-PLYP-D3(BJ) against ωB97M-V": {"on_each_member's_sign": {"agree": 3, "disagree": 0}, "on_each_pair's_order": {"agree": 3, "disagree": 0}, "mean_difference": -0.05, "mean_absolute_difference_as_percent_of_the_mean_size": 0.4, "mean_absolute_difference_in_changes_between_members_as_percent_of_their_mean_size": 5.6}, "CCSD(T) against ωB97M-V": {"on_each_member's_sign": {"agree": 3, "disagree": 0}, "on_each_pair's_order": {"agree": 3, "disagree": 0}, "mean_difference": 0.00667, "mean_absolute_difference_as_percent_of_the_mean_size": 0.1, "mean_absolute_difference_in_changes_between_members_as_percent_of_their_mean_size": 3.7}}}, {"quantity": "the threshold at 0 K of dissociative attachment, with the electron on what remains, in eV", "methods_and_checks": ["A threshold is the least energy that an electron has to bring for the parts at rest, with no barrier or resonance calculated, and a negative one means that the step gives out energy. Single points in PySCF, in a triple-zeta basis with diffuse functions (quadruple zeta for CCSD(T)), on ωB97X-D3(BJ) structures, with a shared spin–orbit shift and, unless the value is vertical, zero-point energy. A member may never have been made. Each ion has the lowest form that any start reached. Other isomers weren't searched for, and may lie lower. Thresholds of attachment aren't checked against measurements."], "members": [{"member": "e⁻ + HfCl2(OEt) → HfCl(OEt)⁻ + Cl", "ωB97M-V": 4.37, "PBE0-D3(BJ)": 4.48, "r²SCAN-D4": 4.67, "B2GP-PLYP-D3(BJ)": 4.42, "CCSD(T)": 4.3}, {"member": "e⁻ + HfCl3(OEt) → HfCl2(OEt)⁻ + Cl", "ωB97M-V": 4.37, "PBE0-D3(BJ)": 4.42, "r²SCAN-D4": 4.55, "B2GP-PLYP-D3(BJ)": 4.39, "CCSD(T)": 4.21}], "agreement": {"margin": 0.05, "all methods": {"on_each_member's_sign": {"agree": 2, "disagree": 0}, "on_each_pair's_order": {"agree": 0, "disagree": 0, "too_close_to_tell": 1}}, "PBE0-D3(BJ) against ωB97M-V": {"on_each_member's_sign": {"agree": 2, "disagree": 0}, "on_each_pair's_order": {"agree": 0, "disagree": 0, "too_close_to_tell": 1}, "mean_difference": 0.08, "mean_absolute_difference_as_percent_of_the_mean_size": 1.8, "mean_absolute_difference_in_changes_between_members_as_percent_of_their_mean_size": null}, "r²SCAN-D4 against ωB97M-V": {"on_each_member's_sign": {"agree": 2, "disagree": 0}, "on_each_pair's_order": {"agree": 0, "disagree": 0, "too_close_to_tell": 1}, "mean_difference": 0.24, "mean_absolute_difference_as_percent_of_the_mean_size": 5.5, "mean_absolute_difference_in_changes_between_members_as_percent_of_their_mean_size": null}, "B2GP-PLYP-D3(BJ) against ωB97M-V": {"on_each_member's_sign": {"agree": 2, "disagree": 0}, "on_each_pair's_order": {"agree": 0, "disagree": 0, "too_close_to_tell": 1}, "mean_difference": 0.035, "mean_absolute_difference_as_percent_of_the_mean_size": 0.8, "mean_absolute_difference_in_changes_between_members_as_percent_of_their_mean_size": null}, "CCSD(T) against ωB97M-V": {"on_each_member's_sign": {"agree": 2, "disagree": 0}, "on_each_pair's_order": {"agree": 0, "disagree": 0, "too_close_to_tell": 1}, "mean_difference": -0.115, "mean_absolute_difference_as_percent_of_the_mean_size": 2.6, "mean_absolute_difference_in_changes_between_members_as_percent_of_their_mean_size": null}}}]}